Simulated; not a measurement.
{"formula": "Sr2Bi2O5", "space_group": "Pnma", "property": "relaxed structure and ground state", "method": {"name": "vdW-DF3-opt2", "program": "VASP 6.6.1", "in_general": "The crystal is relaxed with density functional theory in VASP, a plane-wave PAW code, using vdW-DF3-opt2, a nonlocal van der Waals functional, with spin. DFT starts from a learned potential's guess (PET-MAD or PET-OMat) where that lies near the starting structure, and from the starting structure too where the guess goes far. A few collinear magnetic orders are tried wherever a moment survives, and the relaxation keeps the starting symmetry unless such an order lowers it. All this is at 0 K, for perfectly ordered crystals, without zero-point energy, spin–orbit coupling or a Hubbard U. VASP gives the energies, forces and stresses, and our own optimiser moves the atoms and the cell, with the stress corrected for the finite cutoff.", "caveats": ["Spin–orbit coupling, which is left out, may narrow this gap. In our tests on 266 insulators with bismuth, pooled over methods from PBE and r²SCAN to hybrids and G₀W₀, it took 0.45 eV off the gap in the median, and up to 1.7.", "It has also been described in Cmcm. This is the ordered structure in its subgroup Pnma."]}, "structure": {"cell": {"a": 14.303, "b": 6.192, "c": 7.644}, "sites": [["Sr", "4c", 0.0525, 0.25, 0.1231], ["Sr", "4c", 0.0655, 0.25, 0.6267], ["Bi", "4c", 0.307, 0.25, 0.3662], ["Bi", "4c", 0.3143, 0.25, 0.8852], ["O", "4c", 0.2535, 0.25, 0.6276], ["O", "8d", 0.0868, 0.5079, 0.3674], ["O", "8d", 0.0932, 0.5091, 0.882]], "relaxed_in": "vdW-DF3-opt2", "starting_structure": "a calculated one from the Materials Project", "before_relaxation": {"space_group": "Pnma", "cell": {"a": 14.326, "b": 6.208, "c": 7.675}, "sites": [["Sr", "4c", 0.0527, 0.25, 0.123], ["Sr", "4c", 0.0654, 0.25, 0.6266], ["Bi", "4c", 0.3068, 0.25, 0.3675], ["Bi", "4c", 0.314, 0.25, 0.884], ["O", "4c", 0.2551, 0.25, 0.6278], ["O", "8d", 0.0874, 0.5091, 0.3671], ["O", "8d", 0.0938, 0.5101, 0.882]]}}, "values": {"volume_Å3_per_atom": 18.81, "density_g_per_cm3": 6.6, "formation_energy_eV_per_atom": -2.131, "band_gap_eV": 2.25, "least_direct_gap_eV": 2.29, "magnetic_order": "none"}, "notes_on_the_results": {"notes": ["Relaxed Sr₂Bi₂O₅: space group Pnma, 36 atoms in the primitive cell, 18.81 Å³ per atom, 6.60 g/cm³", "Neighbours: Sr1 has 6 O (4 at 2.51 and 2 at 2.56 Å) [distorted SrO₆ trigonal prism]. Sr2 has 7 O (4 at 2.56, 2 at 2.65 and 1 at 2.69 Å). Bi1 and Bi2 have 3 O at 2.07 to 2.15 Å [BiO₃ trigonal pyramid]. O1 has 2 Bi at 2.14 and 2.15 Å (135° apart) and 1 Sr at 2.69 Å. O2 and O3 have 1 Bi at 2.07 Å and 3 Sr at 2.51 to 2.65 Å. The shortest Sr–Bi distance is 3.51 Å, Bi–Bi 3.55 Å and Sr–Sr 3.80 Å.", "Formation energy: −2.131 eV per atom, from fcc Sr (space group Fm-3m), rhombohedral Bi (space group R-3m) and O₂ molecules.", "Magnetism: no moments survive from a start with parallel spins.", "Band gap (vdW-DF3-opt2): 2.25 eV, indirect, from Γ to a point near k = (0, 0.27, 0). At their nearest, the two edges' k-points lie 0.27 Å⁻¹ apart. The least direct gap is 2.29 eV, at a point near k = (0, 0.2, 0). Spin–orbit coupling, which is left out, may narrow this gap. In our tests on 266 insulators with bismuth, pooled over methods from PBE and r²SCAN to hybrids and G₀W₀, it took 0.45 eV off the gap in the median, and up to 1.7. Here k is in the reciprocal axes of the conventional cell."]}, "run_times": {"this_calculation": ["The learned potential PET-MAD, first guess at the structure, which DFT may not use (36 atoms): 17 s on 4 vCPUs (Intel Xeon).", "VASP, vdW-DF3-opt2 single point, 2 runs (36 atoms): 6.1 min (36 k-points) and 6.9 min (8 k-points, spin-polarised, light settings) on 32 vCPUs.", "The learned potential PET-OMat, finite-difference Hessian to precondition DFT's relaxation (36 atoms): 11 s on 4 vCPUs (Intel Xeon).", "VASP, vdW-DF3-opt2 relaxation (36 atoms, 8 k-points, 5 steps): 18 min on 32 vCPUs (AMD EPYC).", "VASP, vdW-DF3-opt2 single point with band energies (36 atoms, 18 k-points, bands at 56 k-points): 21 min on 32 vCPUs (AMD EPYC).", "Together these used 27 vCPU-hours."]}}